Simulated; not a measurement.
{"material": "amorphous SiO₂/largely crystalline HfO₂ with an oxide layer of Tc, at 10.9×10¹⁴ cations/cm²", "family": "thinner and thicker dipole layers between amorphous silica and largely crystalline hafnia", "design": {"dopant": "Tc", "codopant": null, "share": 50, "cations": 12}, "added_cations_1e14_per_cm2": {"Tc": 10.88}, "method": "Learned potentials made this structure. NEP89 quenched the two films, and PET-MAD relaxed them, and then, with every mass set to 25 u, melted the middle of the stack at 5000 K, held it at 3200 K for 4.5 ps, cooled it to 1400 K in 9 ps and then to 100 K, and relaxed it. r²SCAN at 500 eV (PAW, Γ point, dipole correction) then relaxed it for up to 12 steps, towards 0.12 eV/Å. Atoms tagged 0 stayed where the potentials put them, and those tagged 2 moved as one body. The undoped stacks' and crystalline oxides' values were calculated beforehand in the DFT code, with the same PAW files. A threshold shift is the vacuum step of a blank, which is the same stack with a layer of HfO₂, less this stack's. In trials with Tc alone, at eight cations a cell, no chain of bonds joined the silica to the hafnia in 8 of 11 cells. The shift of such a cell is that of two separate faces with the oxide between them, and not of a bonded gate stack. The blank's layer has as many cations as this one. What HSE06 adds to the blank is taken from a blank with eight. No cell was tested for whether bonds still join the silica to the hafnia.", "check_against_measurements": "At this dose the method failed its check. With La, Al and Y, mean shifts from the blank were 0.37 V off, where predicting no shift gives 0.29, though the three came out in the measured order. From the stack with no layer, which wasn't the check's zero, they were 0.20 V off. The measured values were interpolated or scaled from other doses, and the other elements and quantities are unchecked at this one. No measured shift was compared for Tc.", "limits": "There is no silicon channel, gate metal or fixed charge, and the layer was put at the interface by hand. The potentials have no explicit long-range electrostatics. PET-MAD's energies favour large dipoles more than r²SCAN's do, so it probably exaggerates differences between layers. The slab's free faces can set its gap. The melt's height is fixed by an assumed volume for each oxide, which the added thickness mostly repeats.", "note": "This is one small glass. Its step scatters from glass to glass by 0.6 to 1.2 V, depending on the layer, so only the mean of many is a prediction. A state's shares are as the DFT code divides it among the atoms, and another division would give other shares.", "zero_of_the_shifts": "The blank only adds HfO₂ to HfO₂, which should shift nothing, yet its vacuum step lies 0.41 ± 0.05 V from that of the stack with no layer, for an unknown cause. So the zero of these shifts is unsure by about that much, and those from the blank were mostly more negative than the measured ones.", "left_out_of_the_mean_because": "the gap was under 0.2 eV", "r2SCAN": {"vacuum_step_hafnia_less_silica_eV": -2.114, "slab_gap_eV": 0.006, "highest_filled_state_shares": {"O": 0.92, "Si": 0.0, "Hf": 0.0, "Tc": 0.07}, "lowest_empty_state_shares": {"O": 0.43, "Si": 0.0, "Hf": 0.03, "Tc": 0.53}, "threshold_shift_V": -0.137, "largest_force_left_eV_per_angstrom": 0.578, "dopants": {"Tc": {"effective_coordination_number": 4.01, "oxygen_bond_angstrom": 1.746, "share_of_its_oxygens_on_Si": 0.08, "share_of_its_oxygens_on_Hf": 0.35}}, "Si_O_Si_bridges": 46, "oxygens_on_one_Si": 4, "O_O_bonds": 1}, "structure_from_the_learned_potentials": {"cell_angstrom": [10.5, 10.5, 35.0], "elements": "O O O O O Si Si Si Si O Si Si O O O O O O O O Si Si O O Si Si O O O O Si O O Si Si O O Si O O Si Si Si Si O Si O O O O O O Si Si O O O Si O O O O O Si O O O O O Si O O Hf O Hf Hf Hf Hf O O O O O O O O O O O Hf O O O O O O O O O O O O O O Hf Hf Hf O O O O O Hf Hf Hf O O O O O Hf Hf Hf Hf Hf Hf O Hf O Hf Hf O O O O O Hf Hf O O Hf O O O O O O O O O O O O O O Tc O Tc O Tc O O O O Tc O O O Tc Tc O O O O O O O Tc Tc O O O O O O Tc O O O O O O Tc O Tc O Tc O", "tags": "011010011110010011100101011000111100001111111011100001110000000000111001221111211121211221222121121212211212212121211212122122221122111121222112111111111111111111111111111111111111111111111111111111", "positions_angstrom": [[1.5, 6.109, 8.479], [0.112, 1.964, 11.402], [0.051, 9.962, 11.693], [9.453, 1.032, 5.152], [10.023, 7.56, 12.139], [4.208, 8.184, 6.158], [9.647, 2.476, 5.947], [9.05, 6.398, 12.687], [0.606, 8.468, 11.357], [3.792, 9.388, 10.42], [7.322, 4.111, 9.459], [3.072, 6.487, 8.346], [7.533, 4.379, 7.849], [9.692, 5.014, 12.141], [8.498, 3.562, 5.534], [2.8, 2.696, 7.472], [2.124, 1.621, 9.691], [0.97, 4.048, 10.336], [5.038, 7.37, 11.662], [9.347, 2.106, 7.51], [7.524, 4.675, 6.262], [9.994, 4.677, 10.579], [7.769, 8.031, 7.591], [4.039, 3.072, 14.012], [6.704, 9.218, 7.621], [0.203, 6.975, 8.816], [7.489, 6.56, 12.268], [3.265, 4.152, 5.387], [8.193, 6.123, 5.878], [9.105, 8.671, 5.351], [1.488, 2.582, 10.836], [6.212, 2.506, 12.593], [9.319, 0.454, 9.603], [6.746, 1.738, 11.279], [9.963, 10.041, 5.664], [0.976, 9.902, 5.144], [5.645, 8.907, 6.436], [2.952, 1.328, 8.336], [5.758, 0.511, 10.938], [9.116, 7.516, 17.006], [6.079, 6.09, 11.59], [3.617, 7.879, 10.989], [9.648, 0.709, 11.156], [5.392, 3.65, 13.372], [9.765, 6.029, 9.714], [2.338, 2.895, 5.915], [8.184, 1.106, 11.736], [3.522, 6.73, 9.858], [6.535, 5.385, 10.158], [3.351, 7.867, 7.511], [0.69, 3.065, 5.783], [9.98, 10.101, 7.286], [4.397, 5.188, 6.026], [4.994, 10.236, 9.761], [5.948, 9.15, 9.045], [5.298, 4.949, 12.437], [5.934, 4.643, 5.822], [2.359, 10.478, 5.76], [3.961, 5.355, 7.594], [3.424, 9.337, 5.338], [2.252, 0.192, 7.392], [2.692, 1.472, 5.165], [4.458, 0.77, 8.6], [8.807, 7.499, 6.484], [10.143, 7.243, 7.348], [4.354, 6.725, 5.411], [0.511, 8.275, 9.732], [8.792, 3.759, 10.053], [6.606, 2.716, 9.954], [9.003, 0.622, 8.068], [7.481, 0.161, 7.638], [2.151, 8.026, 11.758], [3.894, 4.93, 29.427], [5.044, 3.179, 29.852], [0.28, 4.86, 25.126], [8.76, 6.721, 23.137], [7.46, 4.888, 25.563], [1.71, 5.217, 22.381], [10.294, 3.189, 29.856], [1.278, 3.366, 26.214], [8.908, 0.992, 22.438], [8.941, 5.48, 19.214], [2.602, 3.187, 29.802], [7.029, 9.606, 22.045], [5.365, 4.93, 28.038], [2.437, 9.105, 23.857], [2.877, 6.89, 22.098], [5.364, 8.432, 28.035], [10.291, 10.188, 29.85], [5.39, 2.536, 24.635], [7.849, 10.186, 29.801], [7.891, 8.436, 27.844], [5.366, 1.434, 28.033], [7.287, 1.606, 24.189], [2.6, 10.184, 29.798], [4.029, 7.185, 25.504], [9.127, 6.192, 25.324], [2.644, 1.439, 27.843], [0.637, 3.998, 16.313], [2.642, 8.438, 27.838], [0.836, 10.351, 22.022], [5.042, 10.183, 29.848], [5.039, 6.681, 29.85], [5.768, 6.712, 23.268], [8.743, 8.328, 25.87], [1.23, 10.189, 28.325], [3.554, 0.071, 23.185], [7.893, 4.935, 27.846], [10.29, 6.685, 29.852], [5.408, 4.713, 25.086], [7.848, 6.689, 29.801], [8.374, 10.222, 26.034], [6.483, 3.183, 28.326], [2.221, 1.616, 25.642], [1.233, 3.189, 28.327], [4.084, 0.813, 24.981], [7.739, 4.95, 23.518], [7.894, 1.438, 27.845], [6.718, 3.942, 20.35], [7.852, 3.186, 29.803], [3.558, 5.085, 25.845], [3.892, 8.432, 29.424], [9.143, 8.436, 29.429], [8.566, 1.654, 25.748], [6.479, 6.682, 28.326], [9.146, 4.935, 29.43], [2.598, 6.688, 29.794], [3.898, 1.432, 29.426], [1.628, 10.26, 26.283], [0.205, 1.759, 22.97], [6.481, 10.184, 28.326], [0.114, 8.438, 28.039], [6.684, 6.778, 26.19], [7.689, 8.104, 24.168], [1.428, 6.411, 26.179], [9.48, 8.165, 21.781], [9.146, 1.438, 29.43], [1.898, 8.395, 25.555], [0.116, 1.441, 28.039], [2.643, 4.932, 27.841], [1.228, 6.686, 28.323], [0.201, 6.175, 23.268], [10.117, 3.104, 18.639], [0.114, 4.937, 28.037], [1.25, 8.342, 20.13], [5.379, 1.064, 22.906], [2.95, 2.592, 18.971], [3.375, 5.7, 16.092], [4.007, 5.969, 18.766], [2.454, 5.004, 24.237], [4.754, 8.763, 23.283], [2.593, 2.695, 11.997], [3.12, 3.707, 21.561], [7.705, 6.16, 21.467], [3.766, 3.051, 25.82], [0.062, 9.235, 20.904], [6.83, 1.936, 15.847], [6.496, 3.492, 16.381], [9.963, 1.478, 16.453], [9.291, 7.983, 15.402], [2.835, 1.513, 15.719], [6.751, 2.955, 26.19], [6.211, 4.182, 14.702], [0.464, 3.709, 23.292], [7.125, 0.76, 22.273], [9.17, 3.678, 25.623], [8.122, 3.828, 17.115], [9.139, 3.301, 14.635], [5.677, 7.88, 24.856], [6.509, 4.806, 21.756], [3.972, 1.262, 16.18], [10.403, 1.396, 24.876], [3.214, 0.246, 13.253], [10.488, 8.468, 25.084], [5.245, 3.211, 17.446], [5.839, 9.389, 25.566], [4.971, 8.321, 20.629], [2.678, 1.768, 13.69], [2.681, 2.318, 20.587], [5.047, 5.672, 21.246], [4.624, 7.985, 16.977], [6.103, 5.557, 16.85], [8.1, 9.09, 14.985], [9.085, 3.558, 21.217], [3.422, 0.818, 21.113], [4.514, 6.317, 17.177], [0.289, 8.707, 15.186], [6.903, 1.443, 20.764], [2.172, 1.549, 23.542], [0.977, 2.154, 20.857], [5.756, 3.569, 22.821], [0.882, 4.992, 20.499], [4.587, 7.409, 21.965], [1.046, 1.853, 14.052], [9.87, 4.259, 19.868], [9.129, 6.469, 14.318], [9.71, 3.116, 16.203], [9.705, 10.102, 19.753]]}, "structure_after_r2SCAN": {"cell_angstrom": [10.5, 10.5, 35.0], "elements": "O O O O O Si Si Si Si O Si Si O O O O O O O O Si Si O O Si Si O O O O Si O O Si Si O O Si O O Si Si Si Si O Si O O O O O O Si Si O O O Si O O O O O Si O O O O O Si O O Hf O Hf Hf Hf Hf O O O O O O O O O O O Hf O O O O O O O O O O O O O O Hf Hf Hf O O O O O Hf Hf Hf O O O O O Hf Hf Hf Hf Hf Hf O Hf O Hf Hf O O O O O Hf Hf O O Hf O O O O O O O O O O O O O O Tc O Tc O Tc O O O O Tc O O O Tc Tc O O O O O O O Tc Tc O O O O O O Tc O O O O O O Tc O Tc O Tc O", "tags": "011010011110010011100101011000111100001111111011100001110000000000111001221111211121211221222121121212211212212121211212122122221122111121222112111111111111111111111111111111111111111111111111111111", "positions_angstrom": [[1.5, 6.109, 8.479], [0.169, 1.937, 11.441], [0.061, 9.942, 11.681], [9.453, 1.032, 5.152], [10.137, 7.531, 12.167], [4.208, 8.184, 6.158], [9.647, 2.476, 5.947], [9.129, 6.401, 12.698], [0.665, 8.466, 11.352], [3.828, 9.382, 10.414], [7.361, 4.118, 9.462], [3.072, 6.487, 8.346], [7.533, 4.379, 7.849], [9.686, 4.991, 12.129], [8.498, 3.562, 5.534], [2.8, 2.696, 7.472], [2.153, 1.624, 9.71], [0.994, 4.046, 10.348], [5.087, 7.356, 11.647], [9.347, 2.106, 7.51], [7.524, 4.675, 6.262], [10.015, 4.678, 10.57], [7.769, 8.031, 7.591], [4.135, 3.207, 14.006], [6.704, 9.218, 7.621], [0.211, 6.984, 8.816], [7.584, 6.66, 12.271], [3.265, 4.152, 5.387], [8.193, 6.123, 5.878], [9.105, 8.671, 5.351], [1.513, 2.586, 10.846], [6.248, 2.484, 12.602], [9.341, 0.478, 9.601], [6.787, 1.736, 11.276], [9.963, 10.041, 5.664], [0.976, 9.902, 5.144], [5.645, 8.907, 6.436], [2.952, 1.328, 8.336], [5.823, 0.505, 10.9], [9.823, 7.237, 17.074], [6.186, 6.13, 11.619], [3.667, 7.873, 10.984], [9.681, 0.705, 11.156], [5.577, 3.673, 13.447], [9.782, 6.041, 9.726], [2.338, 2.895, 5.915], [8.226, 1.117, 11.742], [3.543, 6.728, 9.853], [6.62, 5.399, 10.193], [3.351, 7.867, 7.511], [0.69, 3.065, 5.783], [9.98, 10.101, 7.286], [4.397, 5.188, 6.026], [5.017, 10.238, 9.75], [5.957, 9.137, 9.041], [5.508, 4.995, 12.549], [5.934, 4.643, 5.822], [2.359, 10.478, 5.76], [3.961, 5.355, 7.594], [3.424, 9.337, 5.338], [2.252, 0.192, 7.392], [2.692, 1.472, 5.165], [4.458, 0.77, 8.6], [8.807, 7.499, 6.484], [10.143, 7.243, 7.348], [4.354, 6.725, 5.411], [0.545, 8.278, 9.728], [8.844, 3.746, 10.009], [6.641, 2.734, 9.97], [9.003, 0.622, 8.068], [7.481, 0.161, 7.638], [2.208, 8.04, 11.755], [4.202, 5.338, 29.759], [5.352, 3.587, 30.184], [0.608, 5.27, 25.431], [9.145, 7.203, 23.464], [7.797, 5.303, 25.93], [2.088, 5.641, 22.719], [10.602, 3.597, 30.188], [1.598, 3.78, 26.546], [9.283, 1.111, 22.818], [9.204, 5.386, 19.646], [2.91, 3.595, 30.134], [7.293, 9.915, 22.354], [5.673, 5.339, 28.37], [2.726, 9.5, 24.179], [3.261, 7.235, 22.334], [5.672, 8.84, 28.367], [10.599, 10.596, 30.182], [5.718, 2.923, 24.987], [8.157, 10.594, 30.133], [8.199, 8.844, 28.176], [5.673, 1.842, 28.365], [7.701, 2.053, 24.484], [2.907, 10.592, 30.13], [4.299, 7.579, 25.828], [9.454, 6.596, 25.656], [2.951, 1.847, 28.175], [1.158, 4.213, 16.202], [2.95, 8.846, 28.17], [1.258, 10.797, 22.184], [5.349, 10.591, 30.18], [5.347, 7.089, 30.182], [6.073, 7.046, 23.623], [9.028, 8.743, 26.185], [1.538, 10.597, 28.657], [3.898, 0.436, 23.534], [8.2, 5.343, 28.178], [10.598, 7.093, 30.184], [5.751, 5.131, 25.507], [8.155, 7.097, 30.133], [8.818, 10.651, 26.389], [6.791, 3.591, 28.658], [2.476, 2.016, 25.902], [1.541, 3.597, 28.659], [4.346, 1.176, 25.334], [8.116, 5.328, 23.864], [8.202, 1.846, 28.177], [7.385, 4.263, 21.029], [8.159, 3.594, 30.134], [3.871, 5.464, 26.19], [4.2, 8.84, 29.756], [9.45, 8.844, 29.761], [8.94, 2.077, 26.043], [6.787, 7.091, 28.658], [9.453, 5.343, 29.762], [2.906, 7.096, 30.126], [4.205, 1.84, 29.758], [1.883, 10.67, 26.605], [0.538, 2.191, 23.144], [6.788, 10.592, 28.658], [0.422, 8.846, 28.371], [6.998, 7.204, 26.526], [8.023, 8.533, 24.482], [1.723, 6.814, 26.52], [9.891, 8.633, 22.135], [9.454, 1.846, 29.762], [2.15, 8.806, 25.861], [0.423, 1.85, 28.371], [2.951, 5.341, 28.173], [1.536, 7.095, 28.654], [0.558, 6.564, 23.601], [10.895, 3.464, 18.812], [0.421, 5.345, 28.369], [1.524, 8.724, 20.326], [5.773, 1.387, 23.352], [3.774, 3.04, 19.377], [4.543, 6.535, 15.813], [5.081, 6.498, 18.525], [2.792, 5.425, 24.58], [5.057, 9.118, 23.561], [2.616, 2.753, 12.019], [3.554, 4.124, 21.962], [8.043, 6.674, 21.874], [4.057, 3.44, 26.096], [0.405, 9.668, 21.141], [7.441, 2.025, 16.1], [7.088, 3.634, 16.439], [10.712, 1.662, 16.671], [9.794, 7.773, 15.484], [3.626, 1.27, 15.51], [7.091, 3.34, 26.52], [6.484, 4.066, 14.757], [0.848, 4.107, 23.599], [7.491, 1.049, 22.65], [9.51, 4.098, 26.001], [8.838, 3.939, 17.083], [9.764, 3.147, 14.575], [5.932, 8.256, 25.167], [6.908, 5.235, 22.269], [4.76, 1.609, 15.911], [10.743, 1.864, 25.083], [3.764, 0.392, 12.936], [10.762, 8.834, 25.346], [5.926, 3.516, 17.616], [6.22, 9.749, 25.876], [5.192, 8.776, 20.895], [3.008, 1.746, 13.578], [3.312, 2.734, 20.939], [5.481, 6.078, 21.482], [6.263, 8.398, 16.92], [7.098, 5.684, 16.664], [8.741, 9.069, 15.334], [9.819, 3.359, 21.467], [4.014, 1.234, 21.49], [5.719, 6.806, 16.989], [0.837, 8.283, 15.034], [7.272, 1.79, 21.175], [2.491, 1.922, 23.803], [1.619, 2.489, 20.995], [5.971, 4.014, 23.26], [1.225, 5.338, 20.842], [4.997, 7.769, 22.186], [1.46, 1.419, 14.145], [10.405, 4.35, 20.159], [9.241, 6.406, 14.333], [10.313, 3.206, 16.159], [9.975, 10.488, 20.018]]}, "run_times": ["melt and quench of 2 cells with the learned potential PET-MAD, 64 runs (198 atoms): 2,517 to 8,341 s each on 4 vCPUs (AMD EPYC, Intel Xeon).", "r²SCAN relaxation, 91 runs (198 atoms): 390 to 1,770 s each on 16 vCPUs (AMD EPYC, Intel Xeon).", "HSE06 single point (198 atoms): 1,706 s on 16 vCPUs (AMD EPYC).", "r²SCAN relaxation, 2 runs (198 atoms): 1,779 to 1,845 s each on 16 vCPUs (AMD EPYC, Intel Xeon)."]}